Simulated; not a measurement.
{"film": "amorphous InGaZnO₄", "defect": "one added H", "series": "Added H atoms in amorphous InGaZnO₄, from site to site", "method": "Plane-wave PAW DFT in our DFT code, at the one k-point (¼, ¼, ¼) and at the film's own fixed lattice. r²SCAN found the structures, with the middle of a smooth cutoff at 330 eV in the searches and then at 540 eV. HSE06, DD-PBE0 and HISS are single points at those structures, at 510 eV. DD-PBE0 has 1/ε∞ = 0.276 of exact exchange, by the film's calculated ε∞, and HISS is a double range-separated hybrid. An even number of electrons was relaxed without spin, and then tested for a lower magnetic state in r²SCAN, but in the hybrids only at saddles with a narrow gap. \"HSE06, relaxed\" is no single point, but has each structure converged again in HSE06. At each charge DFT relaxed starting structures about the site, and for a full shell that stayed there a learned potential proposed more. The lowest form at the site was taken, which needn't be the lowest in the cell. Where hops were searched, it then settled, step by step, into any lower minimum that it reaches with its electrons kept, either over less than 0.2 eV or, if that minimum is no hop away, by a way no higher than its lowest hop. Values are for the settled form unless they say otherwise. H was searched throughout one sphere, of radius 3.5 Å about an O, so its forms lie at different places. At +1 it's a hydroxyl. At −1 it was searched as H⁻ on metal, and separately as a hydroxyl beside two electrons that metals trap within 4.2 Å of the H, and a level takes the lower of those in each method unless it says otherwise. That second search mostly began by drawing two metals together as the O between them made way. It had no learned potential, hops or settling, so how fast its form arises is unknown, and charge 0 wasn't started from it. A hop moves an O or H by over 1.5 Å to another site, or changes what an H is bonded to. It keeps any trapped electrons at every minimum and saddle on its way, and in r²SCAN has a barrier back of at least 0.15 eV. Its barrier is r²SCAN's highest saddle over the start, with no zero-point energy or correction for images. Where it has several, those within 0.1 eV of that one were tested too, and some lower ones, as where its prefactor is large. Its rate adds the waiting time over any of them that lengthens the wait by a quarter or more in some method. An untested one may still be the slowest. A rate is along that one way, and counts no time in any minimum but the start. A hop's end may fall further. A single hop may be undone, so these aren't the activation energies of diffusion. Climbing-image nudged elastic bands (NEBs) ran towards the likeliest neighbouring minima. A saddle was sought at each hump, and any that converged was relaxed down both sides, until saddles, or NEBs with no hump, joined the two ends, or a few rounds had run. The lowest hops found are given, with each sort of end in turn. Rates are from harmonic transition-state theory with quantum modes and no thermal expansion, times Skodje and Truhlar's tunnelling factor for a parabolic barrier. A prefactor is one saddle's rate divided by exp(−barrier/kT), so it includes the zero-point energy, which the barrier leaves out. Every method's rate has r²SCAN's prefactor, in which any other mode within 15 cm⁻¹ of zero counts as 15. The modes are the whole cell's, at the lower cutoff. Structures and charges are r²SCAN's. In, Ga and Zn count as bonded to O within 2.65, 2.35 and 2.5 Å, and to H within 2.45, 2.2 and 2.25. A bond to O is broken or made if it passes that by 0.15 Å on both sides. Coordinates are in Å from the O, the vacant site, the H or the middle of two H.", "film's_making": "The film is modelled by 8 cubic, periodic and stoichiometric cells of 168 atoms, with no surface and no hydrogen of their own. A learned potential cooled each from a melt, at 10 K/ps from 1,900 to 700 K, at no pressure. r²SCAN relaxed the cells to zero pressure, though a cube keeps a shear stress of about 1 GPa, and aged them: it put a vacancy (neutral, and +2) or a proton at each O, or a hydride beside each metal atom, relaxed, undid that and relaxed again, and kept any form that was over 0.04 eV lower with no O–O or metal–metal bond. A wider search can still find lower ones. A sputtered or ALD film isn't made so, and its structure may differ.", "known_errors": "At 34 sites r²SCAN's search was repeated with twice the effort and another seed. Of their 50 lowest barriers, 37 stayed within 0.05 eV. The rest moved by a median of 24%, and three several-fold, mostly as the defect began in another form. At the full cutoff and with opposite finite differences, 12 hops' r²SCAN prefactors moved by 0.08 of a decade (root mean square; 20%), but the harmonic approximation itself wasn't tested. Converged again in cells eight times as large, in r²SCAN at the lower cutoff, 61 barriers moved by 0.10 eV (root mean square; 12% of their mean), and most where the defect rearranges the film widely. Nine more had saddles whose filled level lay over r²SCAN's conduction edge or within 0.3 eV of it, and at least four of those ionised. Even with their electrons kept at the defect, the nine fell by 25% on average (17% in HSE06 at those structures), and two by over 75%. At the same structures, 31 r²SCAN barriers differed in VASP by 0.05 eV (root mean square; 6%). Against the RPA at the same structures, 36 barriers of defects with H were on average 12% lower in r²SCAN, and 7 to 8% in HSE06 and DD-PBE0, while HISS's scattered by 12%. For 24 of bare vacancies, the root mean square difference was 5% in HSE06 and DD-PBE0, 10% in r²SCAN and 14% in HISS. ", "lab_check": "We found no measurement of single hops in a film, or of H⁻'s, so only H⁺'s long-range diffusion was tested. For H⁺ in crystalline In₂O₃, HSE06's diffusivity at 450 °C was 6 times the measured one, within our bar of 30 times, but its activation energy was 44% (0.21 eV) too high, which misses our bar of 25%. In amorphous InGaZnO₄, HSE06's diffusivity (a geometric mean of eight cells) was off from four measured ones by a factor of 12 (from the logarithms' root mean square), within the bar of 30, being about 12 times too low at 100 °C and 19 times too high at 400. Its activation energy was 54% (0.44 eV) over the slope through those four, which misses the bar of 25%, and the other methods' were 46 to 68% over. The search was widened after the first comparison, in which HSE06 had a factor of 14 and 61%. The four are from one study, by way of a later paper's figure, of films rich in H whose ratio we took to be 1:1:1, and don't lie on one line: deuterium's slope up to 200 °C is 0.89 eV, and H's from 300 °C is 1.29. In crystalline ZnO, where we set no bar as measured slopes disagree, HSE06's diffusivity at 300 °C was about 85 times two measured ones, which traps may lower. Models of films' anneals and transistors' drift that were built on like calculations have missed their tests against measurements.", "cell": {"atoms": "In24 Ga24 Zn24 O96", "side_Å": 12.93, "film's_density_g/cm³": 5.84}, "site": "cell 1, site 119, an O that was chosen at random, apart from its cell's others", "charges": [{"charge": "+1", "start": {"hydrogen_is": "a hydroxyl", "hydrogen": [{"nearest_O_Å": 0.972, "next_O_Å": 1.91, "between_those_O_Å": 2.74, "nearest_O's_metals": "Zn at 1.94 Å (4 O), In at 2.09 Å (5 O)", "Bader_charge_e": 0.61}]}, "search": "16 relaxations at neighbouring places, 33 NEBs and 36 saddles", "hops": [{"hop": "the proton moves to another O", "saddles_on_the_way": 4, "at_the_highest": "a rearrangement on the way", "H_moves_Å": [4.5], "film's_change": {"furthest_move": "O by 1.48 Å", "move_over_0.5_Å": "5 O, 2 Zn and 1 Ga", "bonds_broken": "2 Zn–O", "bonds_made": "3 In–O, 2 Ga–O and 2 Zn–O"}, "saddle": {"its_unstable_mode_moves_most": "H", "hydrogen": [{"nearest_O_Å": 0.982, "next_O_Å": 1.94, "between_those_O_Å": 2.71, "nearest_O's_metals": "In at 2.17 Å (5 O), Zn at 2.30 Å (4 O), Ga at 2.31 Å (5 O)", "Bader_charge_e": 0.57}], "atoms_within_3.5_Å_of_the_moving_H_xyz": "H 0.00 0.00 0.00; O -0.15 0.78 0.57; O -0.70 -0.52 -1.73; Ga -0.95 1.39 -1.51; In -0.98 -0.26 2.28; In 2.17 -1.32 0.77; O 0.83 -2.55 -0.18; O 1.09 -0.52 2.52; Zn 1.65 1.26 1.93; O 2.16 -0.14 -2.03; O 2.85 0.65 0.52; O -2.66 1.17 -0.91; O 0.35 2.74 -1.28; In 2.27 1.75 -1.28; In -2.78 -0.88 -1.46; Ga -0.78 -3.19 0.27; O -2.92 -0.49 1.58; O -1.01 -2.52 2.09; In 0.73 -0.90 -3.30", "imaginary_wavenumber_cm⁻¹": 62}, "end": {"hydrogen_is": "a hydroxyl", "hydrogen": [{"nearest_O_Å": 1.007, "next_O_Å": 1.61, "between_those_O_Å": 2.62, "nearest_O's_metals": "Ga at 2.16 Å (5 O), In at 2.16 Å (5 O), In at 2.21 Å (6 O)", "Bader_charge_e": 0.62}]}, "end_over_the_start_eV": {"r²SCAN": -0.05, "HSE06": 0.08, "DD-PBE0": 0.11, "HISS": 0.31, "HSE06, relaxed": 0.08}, "barrier_eV": {"r²SCAN": 0.73, "HSE06": 0.81, "DD-PBE0": 0.84, "HISS": 0.99, "HSE06, relaxed": 0.82}, "barrier's_range_across_methods": {"eV": 0.27, "percent_of_their_mean": 32}, "zero-point_change_eV": -0.04, "rates": {"100 °C": {"prefactor_THz": 11.0, "log10_of_the_rate_per_second": {"r²SCAN": 3.2, "HSE06": 2.0, "DD-PBE0": 1.7, "HISS": -0.4, "HSE06, relaxed": 2.0}, "range_in_decades": 3.6, "H's_rate_over_D's": 1.0}, "250 °C": {"prefactor_THz": 9.0, "log10_of_the_rate_per_second": {"r²SCAN": 6.0, "HSE06": 5.1, "DD-PBE0": 4.9, "HISS": 3.4, "HSE06, relaxed": 5.1}, "range_in_decades": 2.6, "H's_rate_over_D's": 1.0}, "400 °C": {"prefactor_THz": 8.4, "log10_of_the_rate_per_second": {"r²SCAN": 7.5, "HSE06": 6.8, "DD-PBE0": 6.6, "HISS": 5.5, "HSE06, relaxed": 6.8}, "range_in_decades": 2.0, "H's_rate_over_D's": 1.0}}}, {"hop": "the proton moves to another O", "saddles_on_the_way": 4, "H_moves_Å": [4.56], "film's_change": {"furthest_move": "O by 1.43 Å", "move_over_0.5_Å": "2 O, 2 Zn and 1 Ga", "bonds_broken": "2 Zn–O", "bonds_made": "3 In–O, 2 Ga–O and 2 Zn–O"}, "saddle": {"its_unstable_mode_moves_most": "H", "hydrogen": [{"nearest_O_Å": 1.193, "next_O_Å": 1.27, "between_those_O_Å": 2.43, "nearest_O's_metals": "Ga at 1.81 Å (4 O), In at 2.08 Å (5 O)", "Bader_charge_e": 0.61}], "atoms_within_3.5_Å_of_the_moving_H_xyz": "H 0.00 0.00 0.00; O 0.42 -1.12 -0.05; O -0.14 1.21 0.38; O -0.96 0.20 -1.92; In 2.07 -0.26 0.88; Ga -0.94 -2.19 0.46; Ga -0.90 2.02 -1.20; In -0.92 0.79 2.31; O 2.03 0.78 -1.81; O -1.06 -1.55 2.29; O 1.12 0.51 2.72; O -2.63 -1.85 -0.27; In -2.94 0.01 -1.42; In 0.66 0.00 -3.20; O 2.97 1.64 0.71; O -2.70 2.03 -0.78; O -2.94 0.52 1.79", "imaginary_wavenumber_cm⁻¹": 936}, "end": {"hydrogen_is": "a hydroxyl", "hydrogen": [{"nearest_O_Å": 1.074, "next_O_Å": 1.39, "between_those_O_Å": 2.46, "nearest_O's_metals": "Ga at 1.83 Å (4 O), In at 2.14 Å (7 O)", "Bader_charge_e": 0.63}]}, "end_over_the_start_eV": {"r²SCAN": 0.06, "HSE06": 0.17, "DD-PBE0": 0.2, "HISS": 0.4, "HSE06, relaxed": 0.16}, "barrier_eV": {"r²SCAN": 0.87, "HSE06": 0.93, "DD-PBE0": 0.96, "HISS": 1.1, "HSE06, relaxed": 0.93}, "barrier's_range_across_methods": {"eV": 0.23, "percent_of_their_mean": 24}, "zero-point_change_eV": -0.12, "rates": {"100 °C": {"prefactor_THz": 90.0, "log10_of_the_rate_per_second": {"r²SCAN": 2.1, "HSE06": 1.3, "DD-PBE0": 1.0, "HISS": -0.9, "HSE06, relaxed": 1.5}, "range_in_decades": 3.1, "H's_rate_over_D's": 4.5}, "250 °C": {"prefactor_THz": 23.0, "log10_of_the_rate_per_second": {"r²SCAN": 4.9, "HSE06": 4.4, "DD-PBE0": 4.1, "HISS": 2.8, "HSE06, relaxed": 4.5}, "range_in_decades": 2.2, "H's_rate_over_D's": 2.9}, "400 °C": {"prefactor_THz": 12.0, "log10_of_the_rate_per_second": {"r²SCAN": 6.5, "HSE06": 6.1, "DD-PBE0": 5.9, "HISS": 4.8, "HSE06, relaxed": 6.1}, "range_in_decades": 1.7, "H's_rate_over_D's": 2.3}}}, {"hop": "the proton moves to another O", "saddles_on_the_way": 3, "H_moves_Å": [3.16], "film's_change": {"furthest_move": "Zn by 1.46 Å", "move_over_0.5_Å": "2 Zn, 2 O, 1 Ga and 1 In", "bonds_broken": "2 Zn–O", "bonds_made": "4 In–O, 2 Ga–O and 2 Zn–O"}, "saddle": {"its_unstable_mode_moves_most": "H", "hydrogen": [{"nearest_O_Å": 1.172, "next_O_Å": 1.31, "between_those_O_Å": 2.48, "nearest_O's_metals": "Ga at 1.90 Å (4 O), In at 2.10 Å (5 O)", "Bader_charge_e": 0.62}], "atoms_within_3.5_Å_of_the_moving_H_xyz": "H 0.00 0.00 0.00; O -0.84 -0.60 -0.56; O 0.95 0.53 0.73; Zn 1.89 -1.11 0.89; In -1.48 -2.12 0.73; Ga 0.45 0.83 2.54; Zn -0.77 2.14 -1.61; O 0.54 -2.60 0.91; Ga -1.45 -0.69 -2.35; O -1.23 1.52 2.08; O 2.35 -1.37 -1.07; O -0.28 0.71 -2.83; In 1.65 -0.30 -2.82", "imaginary_wavenumber_cm⁻¹": 846}, "end": {"hydrogen_is": "a hydroxyl", "hydrogen": [{"nearest_O_Å": 0.963, "next_O_Å": 2.67, "between_those_O_Å": 2.84, "nearest_O's_metals": "Zn at 1.97 Å (5 O), Ga at 2.06 Å (5 O), In at 2.29 Å (6 O)", "Bader_charge_e": 0.58}]}, "end_over_the_start_eV": {"r²SCAN": 0.25, "HSE06": 0.4, "DD-PBE0": 0.43, "HISS": 0.63, "HSE06, relaxed": 0.4}, "barrier_eV": {"r²SCAN": 0.89, "HSE06": 0.99, "DD-PBE0": 1.03, "HISS": 1.24, "HSE06, relaxed": 0.98}, "barrier's_range_across_methods": {"eV": 0.36, "percent_of_their_mean": 35}, "zero-point_change_eV": -0.17, "rates": {"100 °C": {"prefactor_THz": 1400.0, "log10_of_the_rate_per_second": {"r²SCAN": 3.2, "HSE06": 1.8, "DD-PBE0": 1.2, "HISS": -1.6, "HSE06, relaxed": 1.9}, "range_in_decades": 4.8, "H's_rate_over_D's": 4.5}, "250 °C": {"prefactor_THz": 320.0, "log10_of_the_rate_per_second": {"r²SCAN": 6.0, "HSE06": 5.0, "DD-PBE0": 4.6, "HISS": 2.5, "HSE06, relaxed": 5.1}, "range_in_decades": 3.4, "H's_rate_over_D's": 2.9}, "400 °C": {"prefactor_THz": 150.0, "log10_of_the_rate_per_second": {"r²SCAN": 7.6, "HSE06": 6.8, "DD-PBE0": 6.5, "HISS": 4.9, "HSE06, relaxed": 6.9}, "range_in_decades": 2.7, "H's_rate_over_D's": 2.3}}}]}, {"charge": "−1", "start": {"hydrogen_is": "H on metal", "hydrogen": [{"nearest_O_Å": 2.245, "its_metals": "In at 1.77 Å (4 O), In at 2.35 Å (5 O)", "Bader_charge_e": -0.4}]}, "search": "81 relaxations at neighbouring places, 35 NEBs and 42 saddles", "ionising": "It can give electrons to the conduction band, as it becomes a hydroxyl. In r²SCAN the lowest such way found has its top 1.08 eV over the start. That is only an upper bound, and has no rate, since the band lies well over its true edge at this k-point. That way is lower than any hop that was found at this charge, so in r²SCAN it would probably ionise first.", "hops": [{"hop": "H moves among the metals", "saddles_on_the_way": 3, "H_moves_Å": [3.84], "film's_change": {"furthest_move": "O by 1.34 Å", "move_over_0.5_Å": "4 O, 1 Ga, 2 Zn and 2 In", "bonds_broken": "2 In–O, 3 Ga–O and 2 Zn–O", "bonds_made": "2 In–O, 2 Ga–O and 1 Zn–O"}, "saddle": {"its_unstable_mode_moves_most": "H", "hydrogen": [{"nearest_O_Å": 1.947, "its_metals": "In at 1.72 Å (5 O), In at 2.16 Å (5 O)", "Bader_charge_e": -0.33}], "atoms_within_3.5_Å_of_the_moving_H_xyz": "H 0.00 0.00 0.00; In -0.11 1.70 0.27; O -0.02 -1.94 0.10; In -1.82 -0.98 0.63; O 2.09 0.97 0.55; O -2.18 0.91 -0.45; Ga 0.33 -2.18 -1.70; O -1.37 -1.55 -2.30; O 1.90 -1.41 -2.16; O -0.41 2.12 2.38; In 3.03 -0.02 -1.11; In -1.75 0.53 -2.68; O -2.31 0.14 2.32; O 0.79 3.10 -1.00; O 0.30 0.92 -3.26; Zn 2.70 0.01 2.12; In 0.65 -2.91 1.76", "imaginary_wavenumber_cm⁻¹": 362}, "end": {"hydrogen_is": "H on metal", "hydrogen": [{"nearest_O_Å": 2.321, "its_metals": "In at 2.06 Å (5 O), In at 2.08 Å (5 O)", "Bader_charge_e": -0.49}]}, "end_over_the_start_eV": {"r²SCAN": 0.42, "HSE06": 0.38, "DD-PBE0": 0.38, "HISS": 0.36, "HSE06, relaxed": 0.38}, "barrier_eV": {"r²SCAN": 1.24, "HSE06": 1.29, "DD-PBE0": 1.32, "HISS": 1.45, "HSE06, relaxed": 1.28}, "barrier's_range_across_methods": {"eV": 0.21, "percent_of_their_mean": 16}, "zero-point_change_eV": -0.04, "rates": {"100 °C": {"prefactor_THz": 70.0, "log10_of_the_rate_per_second": {"r²SCAN": -2.9, "HSE06": -3.5, "DD-PBE0": -4.0, "HISS": -5.8, "HSE06, relaxed": -3.4}, "range_in_decades": 2.9, "H's_rate_over_D's": 1.3}, "250 °C": {"prefactor_THz": 67.0, "log10_of_the_rate_per_second": {"r²SCAN": 1.9, "HSE06": 1.4, "DD-PBE0": 1.1, "HISS": -0.2, "HSE06, relaxed": 1.5}, "range_in_decades": 2.1, "H's_rate_over_D's": 1.3}, "400 °C": {"prefactor_THz": 66.0, "log10_of_the_rate_per_second": {"r²SCAN": 4.6, "HSE06": 4.2, "DD-PBE0": 3.9, "HISS": 3.0, "HSE06, relaxed": 4.2}, "range_in_decades": 1.6, "H's_rate_over_D's": 1.3}}}, {"hop": "H moves among the metals", "saddles_on_the_way": 3, "H_moves_Å": [2.53], "film's_change": {"furthest_move": "O by 2.32 Å", "move_over_0.5_Å": "6 O and 2 Zn", "bonds_broken": "3 In–O, 2 Ga–O and 1 Zn–O", "bonds_made": "2 In–O, 1 Ga–O and 1 Zn–O"}, "saddle": {"its_unstable_mode_moves_most": "H", "hydrogen": [{"nearest_O_Å": 2.173, "its_metals": "In at 1.71 Å (4 O)", "Bader_charge_e": -0.31}], "atoms_within_3.5_Å_of_the_moving_H_xyz": "H 0.00 0.00 0.00; In -0.26 -0.74 1.52; O 1.26 1.60 -0.77; O -0.06 -0.76 -2.36; Ga -0.22 1.18 -2.22; Zn 2.22 0.95 0.84; O -1.90 0.94 -1.46; O 1.85 -0.87 1.68; O -2.37 -1.02 0.72; In -1.99 -1.16 -1.56; O -2.14 1.83 1.50; O -0.24 -2.99 1.36; In 2.84 -1.81 0.00; O -0.74 0.14 3.39", "imaginary_wavenumber_cm⁻¹": 176}, "end": {"hydrogen_is": "H on metal", "hydrogen": [{"nearest_O_Å": 2.369, "its_metals": "Zn at 1.78 Å (4 O), In at 1.81 Å (4 O)", "Bader_charge_e": -0.4}]}, "end_over_the_start_eV": {"r²SCAN": 0.99, "HSE06": 1.01, "DD-PBE0": 1.02, "HISS": 1.07, "HSE06, relaxed": 1.0}, "barrier_eV": {"r²SCAN": 1.26, "HSE06": 1.26, "DD-PBE0": 1.27, "HISS": 1.3, "HSE06, relaxed": 1.26}, "barrier's_range_across_methods": {"eV": 0.04, "percent_of_their_mean": 3}, "zero-point_change_eV": 0.0, "rates": {"100 °C": {"prefactor_THz": 7.2, "log10_of_the_rate_per_second": {"r²SCAN": -4.2, "HSE06": -4.2, "DD-PBE0": -4.3, "HISS": -4.7, "HSE06, relaxed": -4.1}, "range_in_decades": 0.6, "H's_rate_over_D's": 1.2}, "250 °C": {"prefactor_THz": 7.8, "log10_of_the_rate_per_second": {"r²SCAN": 0.7, "HSE06": 0.8, "DD-PBE0": 0.7, "HISS": 0.4, "HSE06, relaxed": 0.8}, "range_in_decades": 0.4, "H's_rate_over_D's": 1.2}, "400 °C": {"prefactor_THz": 8.2, "log10_of_the_rate_per_second": {"r²SCAN": 3.5, "HSE06": 3.5, "DD-PBE0": 3.4, "HISS": 3.2, "HSE06, relaxed": 3.5}, "range_in_decades": 0.3, "H's_rate_over_D's": 1.2}}}], "notes": ["The search ended while the defect was still finding lower forms, so few of this one's hops were tried."]}], "note_on_the_runs": "A run of rough relaxations has up to four, with the time of all and the steps of the longest.", "run_times": ["rough r²SCAN relaxations of a search, in our DFT code, 15 runs (169 atoms): 166 to 472 s each on 8 vCPUs (AMD EPYC).", "rough r²SCAN bands, with their saddles and descents, in our DFT code, 68 runs (169 atoms): 94 to 2,900 s each on 8 vCPUs (AMD EPYC, AMD EPYC 9755, Intel Xeon).", "r²SCAN saddle search and single point, in our DFT code, 6 runs (169 atoms): 292 to 488 s each on 8 vCPUs (AMD EPYC, AMD EPYC 9755, Intel Xeon).", "single points in HSE06, DD-PBE0, HISS, with the search for lower states, in our DFT code, 8 runs (169 atoms): 39 to 62 s each on one H200.", "HSE06 saddle search and single point, in our DFT code, 4 runs (169 atoms): 31 to 34 s each on one H200.", "r²SCAN relaxation and single point, in our DFT code, 5 runs (169 atoms): 245 to 299 s each on 8 vCPUs (AMD EPYC, AMD EPYC 9755).", "HSE06 relaxation and single point, in our DFT code, 4 runs (169 atoms): 21 to 27 s each on one H200.", "the whole cell's rough r²SCAN force constants, by finite differences, in our DFT code, 5 runs (169 atoms): 174 to 218 s each on one H200.", "rough r²SCAN relaxations of a search, in our DFT code, 12 runs (169 atoms): 363 to 2,058 s each on 4 vCPUs (AMD EPYC 9755, Intel Xeon).", "the whole cell's rough r²SCAN force constants, by finite differences, in our DFT code, 2 runs (169 atoms): 182 to 242 s each on one H100.", "single points in HSE06, DD-PBE0, HISS, with the search for lower states, in our DFT code, 2 runs (169 atoms): 45 to 49 s each on one H100.", "HSE06 saddle search and single point, in our DFT code (169 atoms): 32 s on one H100.", "HSE06 relaxation and single point, in our DFT code (169 atoms): 32 s on one H100.", "single points in r²SCAN, HSE06, DD-PBE0, HISS, with the search for lower states, in our DFT code, 2 runs (169 atoms): 49 to 59 s each on one H100."]}